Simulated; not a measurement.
{"formula": "Ni9InAl2", "space_group": "P4/mmm", "property": "magnetic moments under pressure", "method": {"name": "r²SCAN, from cells of slightly less and more volume with the shape and atoms relaxed, at 0 K", "program": "dft", "known_error": "In our tests of r²SCAN on three strongly magnetic metals, the net moment's fall with pressure was within 12% of the measured one in two of them, but three times too small in YFe₂, and in 29 crystals whose d ln m/d ln V was 1 or more, another meta-GGA found no magnetic order in half, and typically differed by a factor of two in the rest."}, "caution": "The crystal's structure or ground state is in some doubt; see the notes after the results.", "values": {"log_moment_slope_with_log_volume": 1.12, "hydrostatic_bulk_modulus_GPa": 191}, "structure": {"cell": {"a": 3.591, "c": 10.722}, "sites": [["Ni", "1a", 0, 0, 0], ["Ni", "2e", 0, 0.5, 0.5], ["Ni", "2g", 0, 0, 0.3391], ["Ni", "4i", 0, 0.5, 0.1799], ["In", "1c", 0.5, 0.5, 0], ["Al", "2h", 0.5, 0.5, 0.3391]], "relaxed_in": "r²SCAN", "starting_structure": "a calculated one from the Alexandria database"}, "ground_state": {"method": "r²SCAN", "program": "dft", "energy_above_hull_meV_per_atom": 30, "magnetic_order": "ferromagnetic"}, "notes_on_the_results": {"notes": ["With 2% less and more volume (steps of 0.02 in ln V), and the shape and atoms relaxed, in the same magnetic order, the pressure changes by +4.00 and −3.64 GPa, which is a bulk modulus of 191 GPa. Each 1% of volume changes a by 0.33% and c by 0.33%.", "The integral of the spin density's size, which is 0.33 μB per atom, changes by −2.19% when squeezed and by +2.29% when stretched, so d ln m/d ln V is 1.12. The net moment changes by −0.040 and +0.043 μB per formula unit.", "The remaining notes are on the crystal's structure and ground state.", "DFT often gives a metal weak moments that the real one lacks, so this one's may not be real."]}, "run_times": {"this_property": ["r²SCAN relaxation in a fixed cell, 5 runs (12 atoms, 600 k-points, spin-polarised): from 16 s (2 steps) to 40 s (1 step) on 16 vCPUs (Intel Xeon), summing to 2.7 min."]}}